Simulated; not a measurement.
{"formula": "ZrVO4", "space_group": "I4_1md", "property": "lattice thermal conductivity", "of": {"temperature_K": 300}, "method": {"name": "harmonic phonons by finite displacements in r²SCAN+U", "program": "Our DFT code for the forces and phonopy 4.13 for the interpolation, with our own scripts for the force constants and sums", "known_error": "In our tests of r²SCAN, 11 of 136 crystals with a measured structure had an imaginary mode, and in 7 crystals whose lowest mode was at 20i to 73i cm⁻¹, VASP's lay within 9 cm⁻¹ of it."}, "notes": ["Wavevectors q are in the reciprocal axes of the conventional cell.", "The remaining notes are on the crystal's structure and ground state.", "r²SCAN+U can choose the wrong magnetic order, or give one to a crystal that really has none.", "A U can give moments to a compound with one d electron that really has none, as it does the metal SrVO₃, and VO₂, whose ions really pair."], "structure": {"cell": {"a": 6.662, "c": 6.137}, "sites": [["Zr", "4a", 0, 0, 0], ["V", "4a", 0, 0, 0.4998], ["O", "8b", 0, 0.1919, 0.2729], ["O", "8b", 0, 0.1971, 0.7344]], "relaxed_in": "r²SCAN+U (U = 1 eV on V)", "starting_structure": "a calculated one from the Alexandria database"}, "values": {"conductivity_W_per_m_K": null}, "ground_state": {"method": "r²SCAN+U", "program": "our DFT code", "energy_above_hull_meV_per_atom": 104, "magnetic_order": "ferromagnetic"}, "notes_on_the_results": {"notes": ["No conductivity was calculated, since the Boltzmann equation needs every phonon to be real.", "There are imaginary modes at 3 of the 4 wavevectors that were calculated. The lowest calculated mode is 334i cm⁻¹ at the zone-boundary point q = (0, 0, 1). It has 78% of its kinetic energy on O and 18% on V. O moves furthest. So the crystal, as calculated, would distort at 0 K.", "The remaining notes are on the crystal's structure and ground state.", "Another structure of this formula, one from Alexandria in space group P2/c, lies 98 meV per atom below the crystal."]}, "run_times": {"this_property": ["Our DFT code, r²SCAN+U single point (12 atoms, 8×8×8 k-mesh, spin-polarised): 64 s on 4 vCPUs (Intel Xeon).", "Our DFT code, r²SCAN+U single point, 49 runs (spin-polarised): from 30 s (12 atoms, 8×8×8 k-mesh) to 5.5 min (24 atoms, 256 k-points) on 16 vCPUs, summing to 1.8 h.", "Our DFT code, PBEsol+U single point, 5 runs (12 atoms, spin-polarised): from 8 s (32 k-points, light settings) to 22 s (256 k-points) on 4 vCPUs (Intel Xeon), summing to 57 s.", "Our DFT code, PBEsol+U search for the lowest filling of the orbitals, 2 runs (12 atoms, 3×3×3 k-mesh, spin-polarised, light settings): 7 to 82 s each on 4 vCPUs (Intel Xeon).", "Our DFT code, PBEsol+U relaxation (12 atoms, 5×5×5 k-mesh, spin-polarised, 7 steps): 28 s on 4 vCPUs (Intel Xeon).", "Our DFT code, PBEsol+U single point with band energies, 3 runs (12 atoms, 256 k-points, spin-polarised): from 24 s (bands at 44 k-points) to 44 s (bands at 84 k-points) on 4 vCPUs (Intel Xeon), summing to 97 s.", "Our DFT code, PBEsol+U DFPT permittivity and Born charges with their ground state (12 atoms, 256 k-points, further k-points of its own for the field's response, spin-polarised): 1.9 min on 16 vCPUs (Intel Xeon).", "phonopy, phonon spectrum and thermal properties from given force constants (12 atoms): 2 s on 4 vCPUs (AMD EPYC).", "phonopy, phonon density of states from given force constants (12 atoms): 1 s on 4 vCPUs (AMD EPYC).", "Together these used 29 vCPU-hours."]}}